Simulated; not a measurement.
{"reaction": "SiH3(NCO) → SiH3 + NCO", "what": "Loss of NCO from (isocyanato)silane as a radical, in the gas", "ligands": {"NCO": "isocyanato"}, "about": "Each species is calculated as one uncharged molecule in vacuum, in its lowest form found, whatever its form in a real solid, liquid or vapour. Molecules are chosen to fill series, and some have never been made.", "series": ["Loss of NCO from MH3(NCO) as a radical, in the gas", "Loss of X from SiH3X as a radical, in the gas", "Loss of NCO from Si(NCO)Z3 as a radical, in the gas"], "method": {"program": "The DFT code, in Gaussian basis sets, with all electrons and scalar relativity (X2C).", "structures": "Shapes, conformers and spins were searched with the learned potential OrbMol-v2. The lowest few of each spin were then relaxed in PBE0-D3(BJ), which also gave the harmonic vibrations. That used x2c-TZVPPall on C and H, and the energies' basis on other atoms.", "energies": "Single points on those structures, each with a search for lower electronic states, in x2c-TZVPPall (quadruple zeta from K on) with added diffuse functions, and with no counterpoise correction. Open shells are unrestricted, and so is a singlet where that lowers it. Each species has the spin that is lowest in ωB97M-V, which is the main method. ωB97M(2) is a double hybrid.", "CCSD(T)": "On restricted Hartree–Fock orbitals, in x2c-TZVPPall, plus MP2's change on going to x2c-QZVPPall with added diffuse functions. Hf to Hg instead have cc-pwCVTZ-PP and cc-pwCVQZ-PP, with core potentials. The valence is correlated, with any shells just under it, and the rest is frozen. It isn't extrapolated to a complete basis.", "thermal_terms": "An ideal gas at 1 bar, of rigid rotors with PBE0-D3(BJ)'s unscaled harmonic vibrations. The entropy of modes under about 100 cm⁻¹ is damped by Grimme's formula. Only one conformer counts, so entropies and free energies of floppy molecules are rough. All the methods share these terms, and the spin–orbit shift.", "charges_and_bond_orders": "Intrinsic charges and spin populations come from the DFT code's own form of intrinsic atomic orbitals, and bond orders are Wiberg–Mayer indices in similar orbitals.", "spin_orbit_coupling": "Only degenerate radicals' first-order lowering is counted, from their PBE0 orbitals, or for a free atom from the DFT code's built-in PBE atom."}, "check_against_measurements": "This reaction counts as unchecked, as the check had too few cases like it. On 36 measured main-group bond enthalpies (nearly all to H, halogens or alkyls, and none of them to Ga or In), ωB97M-V is off by a mean of 10 kJ/mol (3.1%), and passes the marks that were set beforehand.", "check_of_the_search": "Of 139 random reactions that were searched again, with 2.5 times the effort and other random starts, 0 of 263 species and 2 of 32 saddles came out over 4 kJ/mol lower. The largest fall in a barrier was 41 kJ/mol (13%). The reaction enthalpies moved by a mean of 0.1 kJ/mol (0.04%). That leaves out 1 whose repeat hadn't ended.", "products_less_reactants": {"enthalpy_at_298_K_kJ_per_mol": {"ωB97M-V": 485.8, "PBE0-D3(BJ)": 472.4, "r²SCAN-D4": 461.4, "ωB97M(2)": 488.5, "CCSD(T)": 479.8}, "agreement": "The 5 values agree on its sign. They span 27 kJ/mol, or 6% of ωB97M-V's.", "its_parts_kJ_per_mol": {"ωB97M-V electronic energy": 501.4, "spin–orbit shift": -0.5, "PBE0-D3(BJ) zero-point energy": -18.8, "heating to 298 K": 3.7}, "PBE0-D3(BJ)_entropy_at_298_K_J_per_mol_K": 145, "ωB97M-V_Gibbs_energy_at_1_bar_kJ_per_mol": {"298 K": 443, "500 K": 411, "700 K": 379}, "D3(BJ)_dispersion's_part_of_PBE0's_value_kJ_per_mol": 4.7}, "the_broken_bond_in_PBE0-D3(BJ)": {"ligand": "NCO", "distances_Å": {"Si–N": 1.706}, "bond_order": 0.82, "relaxed_force_constant_N_per_m": 365, "ligand's_intrinsic_charge_e": -0.45, "ligand's_Bader_charge_e": -0.85, "electronic_energy_to_part_the_unrelaxed_fragments_kJ_per_mol": 491, "their_relaxation_afterwards_kJ_per_mol": {"the rest": 0, "the ligand": -4}}, "ceilings_on_the_rate": {"method": "A rough ceiling, as no path was searched: the equilibrium constant, times the rate at which the two products would rejoin if every collision of hard spheres 5 Å across did so, and at most kT/h. A barrier to rejoining, a change of spin or the need to line up makes the real rate lower, perhaps by powers of ten. It's the forward rate alone, in the high-pressure limit, so a small molecule at a reactor's pressure can be far slower, and a surface far faster. The rates aren't checked against measurements, and an error of 10 kJ/mol changes one 8-fold at 300 °C. The methods share their entropies, whose error can be tenfold too, and isn't in the spread.", "200 °C": {"log10_of_the_rate_per_s": {"ωB97M-V": -35.9, "PBE0-D3(BJ)": -34.4, "r²SCAN-D4": -33.2, "ωB97M(2)": -36.2, "CCSD(T)": -35.2}, "spread_across_methods_in_powers_of_ten": 3.0, "in_ωB97M-V": {"set_by": "the products' parting", "ΔH_kJ_per_mol": 486, "log10_of_the_prefactor_of_exp(−ΔH/RT)_per_s": 17.8}}, "300 °C": {"log10_of_the_rate_per_s": {"ωB97M-V": -26.5, "PBE0-D3(BJ)": -25.3, "r²SCAN-D4": -24.3, "ωB97M(2)": -26.7, "CCSD(T)": -25.9}, "spread_across_methods_in_powers_of_ten": 2.5, "in_ωB97M-V": {"set_by": "the products' parting", "ΔH_kJ_per_mol": 486, "log10_of_the_prefactor_of_exp(−ΔH/RT)_per_s": 17.8}}, "400 °C": {"log10_of_the_rate_per_s": {"ωB97M-V": -19.9, "PBE0-D3(BJ)": -18.8, "r²SCAN-D4": -18.0, "ωB97M(2)": -20.1, "CCSD(T)": -19.4}, "spread_across_methods_in_powers_of_ten": 2.1, "in_ωB97M-V": {"set_by": "the products' parting", "ΔH_kJ_per_mol": 485, "log10_of_the_prefactor_of_exp(−ΔH/RT)_per_s": 17.8}}}, "species": [{"species": "SiH3(NCO)", "name": "(isocyanato)silane", "formula": "CH3NOSi", "spin": "singlet", "starts_relaxed": {"by the learned potential": 24, "by DFT, until clearly higher": 3}, "in_PBE0-D3(BJ)": {"bonds_to_the_centre": [{"ligand": "H", "count": 3, "distances_Å": {"Si–H": 1.48}, "bond_order": 0.94, "relaxed_force_constant_N_per_m": 285, "ligand's_intrinsic_charge_e": -0.12}, {"ligand": "NCO", "count": 1, "distances_Å": {"Si–N": 1.706}, "bond_order": 0.82, "relaxed_force_constant_N_per_m": 365, "ligand's_intrinsic_charge_e": -0.45}], "angles_degrees": {"H–Si–H": [110], "H–Si–N": [108, 109]}, "centre's_charge_e": {"intrinsic": 0.83, "Bader": 2.85}, "dipole_moment_D": 2.12, "highest_filled_level_eV": -8.72, "orbital_gap_eV": 8.35, "zero_point_energy_kJ_per_mol": 100.9, "entropy_at_298_K_J_per_mol_K": 304, "strongest_harmonic_infrared_bands_[cm⁻¹,km/mol]": [[947, 111], [956, 333], [2242, 243], [2249, 111], [2431, 1579]], "atoms_Å": "Si 0.000 0.000 0.000; H -1.338 0.630 -0.062; H 0.868 0.742 0.942; H 0.614 -0.024 -1.348; O -0.094 -3.871 1.185; C -0.127 -2.750 0.871; N -0.182 -1.602 0.560"}}, {"species": "SiH3", "name": "silyl radical", "formula": "H3Si", "spin": "doublet", "⟨S²⟩_in_ωB97M-V": 0.751, "starts_relaxed": {"by the learned potential": 16, "by DFT, until clearly higher": 3}, "in_PBE0-D3(BJ)": {"bonds_to_the_centre": [{"ligand": "H", "count": 3, "distances_Å": {"Si–H": 1.485}, "bond_order": 0.98, "relaxed_force_constant_N_per_m": 282, "ligand's_intrinsic_charge_e": -0.1}], "angles_degrees": {"H–Si–H": [111]}, "centre's_charge_e": {"intrinsic": 0.3, "Bader": 2.0}, "centre's_intrinsic_spin_population": 1.01, "dipole_moment_D": 0.01, "highest_filled_level_eV": -6.4, "orbital_gap_eV": 3.84, "zero_point_energy_kJ_per_mol": 55.4, "entropy_at_298_K_J_per_mol_K": 217, "strongest_harmonic_infrared_bands_[cm⁻¹,km/mol]": [[746, 54], [925, 114], [2195, 7], [2235, 209]], "atoms_Å": "Si 0.000 0.000 0.000; H 1.078 -0.775 -0.666; H 0.330 1.447 0.047; H -0.283 -0.531 1.358"}}, {"species": "NCO", "name": "the neutral radical of the isocyanato ligand", "formula": "CNO", "smiles": "[N]=C=O", "spin": "doublet", "⟨S²⟩_in_ωB97M-V": 0.764}], "run_times": ["search over shapes, conformers and spins, with the learned potential OrbMol-v2, 3 runs (3 to 7 atoms): 10 to 25 s each on 4 vCPUs (AMD EPYC).", "PBE0-D3(BJ) relaxations and vibrations, in the DFT code, 3 runs (3 to 7 atoms): 10 to 76 s each on 4 vCPUs (AMD EPYC, Intel Xeon).", "single points in four functionals, with PBE0's charges and bond orders, in the DFT code, 3 runs (3 to 7 atoms): 11 to 41 s each on 4 vCPUs (AMD EPYC).", "CCSD(T) in a triple-zeta basis, and MP2 in a quadruple-zeta one, in the DFT code (7 atoms): 18 s on 8 vCPUs (AMD EPYC).", "CCSD(T) in a triple-zeta basis, and MP2 in a quadruple-zeta one, in the DFT code, 2 runs (3 to 4 atoms): 4 to 20 s each on 4 vCPUs (AMD EPYC).", "PBE0-D3(BJ) single points of the two unrelaxed fragments, in the DFT code (3 atoms): 10 s on 4 vCPUs (AMD EPYC)."]}